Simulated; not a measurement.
{"formula": "ScTaO4", "space_group": "Pnc2", "property": "electronic permittivity and Born charges", "method": {"name": "HSE06 perturbation theory, with the ions held, on the structure from r²SCAN", "program": "dft", "known_error": "In our tests of HSE06 on 19 crystals without moments, the electronic permittivity was typically 2% from the measured one, and at worst 35% too low."}, "notes": ["The indices and the reflectance, at normal incidence, hold well below the gap and above the vibrations, and the polarisability is by Clausius and Mossotti's relation. A single permittivity is a mean over directions, and the single index and the reflectance follow from the mean electronic permittivity. The principal indices are listed lowest first, and the birefringence is their spread.", "Tensors have x along a and y in the plane of a and b, and a Born tensor is that of the atom at its site's listed position, with a row for each direction of the field. An element's sites are numbered in the structure's order.", "The structure's stability wasn't tested in HSE06.", "The values leave out spin–orbit coupling.", "The remaining notes are on the crystal's structure and ground state.", "In a wide-gap oxide of Ti, V, Nb, Ta, Mo or W, the gap in r²SCAN is typically 0 to 15% below the measured edge of absorption, by our tests."], "structure": {"cell": {"a": 5.141, "b": 4.781, "c": 5.686}, "sites": [["Sc", "2a", 0, 0, 0], ["Ta", "2b", 0.5, 0, 0.354], ["O", "4c", 0.1862, 0.212, 0.2857], ["O", "4c", 0.342, 0.738, 0.5638]], "relaxed_in": "r²SCAN", "starting_structure": "a calculated one from the Alexandria database"}, "values": {"electronic_permittivity": 4.38, "refractive_index": 2.09, "principal_refractive_indices": [2.051, 2.109, 2.118], "birefringence": 0.067, "reflectance_below_the_gap": 0.125, "electronic_polarisability_Å3_per_formula_unit": 8.84, "electronic_permittivity_tensor": [[4.48, 0, 0], [0, 4.45, 0], [0, 0, 4.2]], "born_charges_e": [{"site": "Sc", "mean": 4.18, "tensor": [[4.8, 0.73, 0], [0.14, 3.99, 0], [0, 0, 3.74]]}, {"site": "Ta", "mean": 6.46, "tensor": [[6.16, -0.57, 0], [0.43, 6.89, 0], [0, 0, 6.34]]}, {"site": "O1", "mean": -2.63, "tensor": [[-3.26, 1.08, -0.37], [1.06, -2.46, -0.49], [-0.22, -0.52, -2.18]]}, {"site": "O2", "mean": -2.69, "tensor": [[-2.22, -0.71, 0.09], [-0.83, -2.99, 1.51], [0.27, 1.47, -2.86]]}]}, "ground_state": {"method": "r²SCAN", "program": "dft", "energy_above_hull_meV_per_atom": 17, "magnetic_order": "none"}, "notes_on_the_results": {"notes": ["The remaining notes are on the crystal's structure and ground state.", "The crystal lies 17 meV per atom above another structure of this formula, one from the Materials Project in space group P2/c."]}, "run_times": {"this_property": ["HSE06 single point (12 atoms, 3×3×3 k-mesh): 8 s on 16 vCPUs (AMD EPYC).", "HSE06 DFPT permittivity and Born charges with their ground state (12 atoms, 3×3×3 k-mesh, further k-points of its own for the field's response): 25 s on 16 vCPUs (AMD EPYC).", "Together these used 8.8 vCPU-minutes."]}}